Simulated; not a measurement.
{"formula": "BaRh2Si9", "space_group": "C2/c", "property": "point defect", "of": {"defect": "Ga on Si's site", "site": ["Si", "8f", 0.0006, 0.3402, 0.5248]}, "method": {"name": "r²SCAN supercell at one k-point, searched from several starting structures in PBEsol, corrected for its size, and set against HSE06's band edges", "program": "VASP 6.6.1, with our DFT code for the band edges and the permittivity, and pydefect 0.10.1 for the correction", "known_error": "Twenty-four acceptors' levels were 0.26 eV from measured ones on average, and mostly too deep; formation energies were 0.5 eV off for Schottky and Frenkel pairs, nearly all in halides, and a like calculation of neutral oxygen vacancies was 0.8 eV off."}, "notes": ["This method can miss carriers that trap themselves on low-spin Co in its oxides, so it may miss one on Rh here, and a shallow level may in truth be deep.", "Only the nearest neighbours are listed, so longer bonds may be left out.", "The remaining notes are on the crystal's structure and ground state.", "In an intermetallic compound, boride, carbide or silicide of a transition metal, the gap in r²SCAN can be too wide as well as too narrow."], "values": {"host_band_gap_eV": 0.34, "stable_charges": [0, -1], "transition_levels": [{"charges": "0/-1", "above_valence_band_eV": 0.0, "below_conduction_band_eV": 0.34, "kind": "shallow acceptor"}], "formation_energy_with_fermi_level_at_valence_band_top_eV": {"0": 0.79, "-1": 0.79}, "formation_energy_with_fermi_level_in_mid_gap_eV": 0.62, "growth_for_these_energies": {"favours_the_defect": "most", "chemical_potentials_from_elements_at_0_K_eV": {"Ga": -0.3, "Si": 0.0}, "in_equilibrium_with": ["the phases into which the crystal would decompose, in its place", "solid BaSi₂ from the Materials Project", "solid BaGaSi from the Materials Project"]}}, "structure": {"cell": {"a": 6.235, "b": 21.366, "c": 6.249, "beta": 90.36}, "sites": [["Ba", "4e", 0, 0.1869, 0.25], ["Rh", "4e", 0, 0.569, 0.25], ["Rh", "4e", 0, 0.9318, 0.25], ["Si", "4e", 0, 0.7504, 0.25], ["Si", "8f", 0.0006, 0.3402, 0.5248], ["Si", "8f", 0.1264, 0.0435, 0.1113], ["Si", "8f", 0.128, 0.4555, 0.3889], ["Si", "8f", 0.2267, 0.159, 0.7528]], "relaxed_in": "r²SCAN", "starting_structure": "a calculated one from the Materials Project"}, "ground_state": {"method": "r²SCAN", "program": "our DFT code", "energy_above_hull_meV_per_atom": 11, "magnetic_order": "none"}, "notes_on_the_results": {"notes": ["Charges from +1 to −1 were calculated, in a supercell of 96 atoms whose images lie 12.5 Å apart. There, at one mean-value k-point, away from Γ, VASP relaxed ten defect structures with PBEsol, and then, with r²SCAN, the best at each charge that the defect held. A relaxation stops, often at its first step in the second functional, once it is predicted to gain under 4 meV more in the first or 8 meV in the second, and that gain is counted. One that runs out of steps may have up to 50 meV left. The size correction (after Kumagai and Oba) uses a static permittivity of 30 to 45 by axis, from our DFT code's perturbation theory with r²SCAN. That functional gives this crystal a direct gap of only 0.30 eV, so the permittivity is a rough one, from a coarse k-mesh that avoids the points of high symmetry. Of three sites it is on the one that is lowest at a charge of −1, by 0.00 and 0.08 eV in PBEsol. Its other charges were started only there, and on another site its levels may differ. Of the five sites that Si has, only three were calculated.", "Aligned by the mean electrostatic potential, HSE06's valence-band top lies 0.20 eV below r²SCAN's, and its conduction-band bottom level with r²SCAN's, whose gap is 0.14 eV with the supercell's settings. Unless it is said below, a deep level stays put while those edges move, so its depth changes by that edge's shift.", "The level (0/−1) is shallow: no deeper state of its hole was found by a search that began in PBEsol, and a hydrogen-like model with a calculated band mass of 0.33 free-electron masses binds it by under 0.01 eV.", "At a charge of −1, it has 5 Si at 2.44 to 2.82 Å and 1 Rh at 2.53 Å, where Si had 5 Si at 2.39 to 2.81 Å and 1 Rh at 2.40 Å.", "These energies put the crystal 11 meV per atom above its competing phases of other formulas, which is within the functional's error, so it is taken as level with them, which narrows the chemical potentials' range or fixes them."]}, "run_times": {"this_property": ["Our DFT code, r²SCAN single point (24 atoms, 24 k-points): 6 s on 4 vCPUs (AMD EPYC 9R45).", "Our DFT code, HSE06 single point with band energies, 3 runs (24 atoms, 36 k-points): from 2.4 min (bands at 5 k-points) to 3.9 min (bands at 10 k-points) on 32 vCPUs, summing to 8.8 min.", "Our DFT code, r²SCAN single point with band energies (24 atoms, 48 k-points, bands at 4 k-points): 24 s on 4 vCPUs (Intel Xeon Platinum 8375C).", "Our DFT code, r²SCAN DFPT permittivity and Born charges with their ground state (24 atoms, 36 k-points): 35 min on 4 vCPUs (Intel Xeon).", "Our DFT code, r²SCAN DFPT Γ-point phonons with their ground state (24 atoms, 36 k-points): 3.8 min on one H100 GPU.", "pydefect, finite-size charge corrections, 9 runs: 2 to 4 s each on 4 vCPUs, summing to 24 s.", "Its runs, timed or not, include those on the perfect crystal, and any on an element, but not those behind its hull of competing phases."]}}